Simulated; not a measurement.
{"formula": "Cs2PdBi2", "space_group": "Cmcm", "property": "infrared spectrum", "method": {"name": "r²SCAN+rVV10, from the harmonic vibrations at Γ and the Born charges, with the response to a field in r²SCAN", "program": "dft", "known_error": "In our tests of r²SCAN on 200 measured infrared and Raman lines of 41 crystals, half of the frequencies were within 1.6% and nine in ten within 7%, soft ones worst, but no intensity was compared with a measurement."}, "notes": ["By symmetry, the optical modes are 4Ag + 4B1g + B2g + 3B3g, seen in Raman spectra alone; 4B1u + 5B2u + 4B3u, seen in infrared spectra alone; and 2Au, seen in neither.", "Only a few kinds of bond are examined in naming a mode's motion, so it may also stretch others.", "The lines are at their harmonic, transverse frequencies. Stability away from Γ wasn't calculated. Intensities are areas, averaged over directions and for a mole of the formula as it's written. A relative one has the largest as 100, and is null where symmetry forbids the line. Brackets give the direction of the field that is absorbed. Only the main shares of the kinetic energy are given.", "The values leave out spin–orbit coupling."], "caution": "The crystal's structure or ground state is in some doubt; see the notes after the results.", "structure": {"cell": {"a": 7.584, "b": 15.172, "c": 6.929}, "sites": [["Cs", "4c", 0, 0.1933, 0.25], ["Cs", "4c", 0, 0.6081, 0.25], ["Pd", "4a", 0, 0, 0], ["Bi", "8g", 0.195, 0.8986, 0.25]], "relaxed_in": "r²SCAN+rVV10", "starting_structure": "a calculated one from the Materials Project"}, "values": {"infrared_active_lines": 13, "strongest_line_cm-1": 110, "its_intensity_km_per_mol": 32.3, "total_intensity_km_per_mol": 182, "highest_polar_longitudinal_frequency_cm-1": 194, "lines": [{"frequency_cm-1": 28, "symmetry": "B3u (∥ a)", "relative_intensity": 28, "raman_active": false, "kinetic_energy": "Bi 60%, Pd 23%, Cs 17%"}, {"frequency_cm-1": 28, "symmetry": "B1g", "relative_intensity": null, "raman_active": true, "kinetic_energy": "Bi 91%"}, {"frequency_cm-1": 30, "symmetry": "Au", "relative_intensity": null, "raman_active": false, "kinetic_energy": "Bi 63%, Pd 37%"}, {"frequency_cm-1": 36, "symmetry": "B1g", "relative_intensity": null, "raman_active": true, "kinetic_energy": "Cs 94%"}, {"frequency_cm-1": 41, "symmetry": "B1u (∥ c)", "relative_intensity": 34, "raman_active": false, "kinetic_energy": "Cs 90%"}, {"frequency_cm-1": 43, "symmetry": "B3g", "relative_intensity": null, "raman_active": true, "kinetic_energy": "Cs 99%"}, {"frequency_cm-1": 45, "symmetry": "Ag", "relative_intensity": null, "raman_active": true, "kinetic_energy": "Cs 87%"}, {"frequency_cm-1": 47, "symmetry": "B2u (∥ b)", "relative_intensity": 16, "raman_active": false, "kinetic_energy": "Cs 86%"}, {"frequency_cm-1": 47, "symmetry": "B3u (∥ a)", "relative_intensity": 73, "raman_active": false, "kinetic_energy": "Cs 56%, Bi 44%"}, {"frequency_cm-1": 55, "symmetry": "B3g", "relative_intensity": null, "raman_active": true, "kinetic_energy": "Cs 78%, Bi 22%"}, {"frequency_cm-1": 57, "symmetry": "B1u (∥ c)", "relative_intensity": 45, "raman_active": false, "kinetic_energy": "Pd 38%, Cs 37%, Bi 26%"}, {"frequency_cm-1": 58, "symmetry": "B2u (∥ b)", "relative_intensity": 54, "raman_active": false, "kinetic_energy": "Cs 34%, Bi 33%, Pd 32%"}, {"frequency_cm-1": 63, "symmetry": "Ag", "relative_intensity": null, "raman_active": true, "kinetic_energy": "Cs 71%, Bi 29%"}, {"frequency_cm-1": 67, "symmetry": "B3u (∥ a)", "relative_intensity": 15, "raman_active": false, "kinetic_energy": "Cs 93%"}, {"frequency_cm-1": 67, "symmetry": "B1g", "relative_intensity": null, "raman_active": true, "kinetic_energy": "Cs 87%"}, {"frequency_cm-1": 75, "symmetry": "B1u (∥ c)", "relative_intensity": 52, "raman_active": false, "kinetic_energy": "Pd 60%, Cs 39%"}, {"frequency_cm-1": 75, "symmetry": "Ag", "relative_intensity": null, "raman_active": true, "kinetic_energy": "Bi 59%, Cs 41%"}, {"frequency_cm-1": 77, "symmetry": "B2g", "relative_intensity": null, "raman_active": true, "kinetic_energy": "Bi 100%"}, {"frequency_cm-1": 86, "symmetry": "B2u (∥ b)", "relative_intensity": 59, "raman_active": false, "kinetic_energy": "Pd 52%, Cs 44%"}, {"frequency_cm-1": 89, "symmetry": "B3g", "relative_intensity": null, "raman_active": true, "kinetic_energy": "Bi 77%, Cs 23%"}, {"frequency_cm-1": 91, "symmetry": "B1g", "relative_intensity": null, "raman_active": true, "kinetic_energy": "Bi 90%"}, {"frequency_cm-1": 108, "symmetry": "Au", "relative_intensity": null, "raman_active": false, "kinetic_energy": "Pd 63%, Bi 37%", "motion": "stretches Pd–Bi"}, {"frequency_cm-1": 110, "symmetry": "B2u (∥ b)", "relative_intensity": 47, "raman_active": false, "kinetic_energy": "Bi 82%, Pd 16%"}, {"frequency_cm-1": 110, "symmetry": "B3u (∥ a)", "relative_intensity": 100, "raman_active": false, "kinetic_energy": "Pd 61%, Bi 39%", "motion": "stretches Pd–Bi"}, {"frequency_cm-1": 144, "symmetry": "Ag", "relative_intensity": null, "raman_active": true, "kinetic_energy": "Bi 99%"}, {"frequency_cm-1": 182, "symmetry": "B1u (∥ c)", "relative_intensity": 23, "raman_active": false, "kinetic_energy": "Pd 86%", "motion": "stretches Pd–Bi"}, {"frequency_cm-1": 194, "symmetry": "B2u (∥ b)", "relative_intensity": 17, "raman_active": false, "kinetic_energy": "Pd 74%, Bi 26%", "motion": "stretches Pd–Bi"}]}, "ground_state": {"method": "r²SCAN+rVV10", "program": "dft", "energy_above_hull_meV_per_atom": 0, "magnetic_order": "none"}, "notes_on_the_results": {"notes": ["The Born charges, as means over directions and each element's atoms, are 1.33 for Cs, −0.35 for Pd and −1.15 for Bi. A line's dipole needn't follow from the mean Born charges, since their principal values run from 0.77 to 1.76 for Cs, from −1.32 to 0.93 for Pd and from −2.57 to −0.18 for Bi.", "The remaining notes are on the crystal's structure and ground state.", "Spin–orbit coupling narrows the gap in r²SCAN+rVV10 little, if at all. In our tests on such compounds of Pb, Bi or Po, that gap was typically 20 to 30% narrower than HSE06's, which may itself be too wide."]}, "run_times": {"this_property": ["r²SCAN+rVV10 finite-difference Γ-point phonons with their ground state (10 atoms, 72 k-points): 74 s on 16 vCPUs (AMD EPYC).", "r²SCAN DFPT permittivity and Born charges with their ground state (10 atoms, 72 k-points, 270-point k-mesh for the density and further k-points of its own for the field's response): 94 s on 16 vCPUs (AMD EPYC).", "Together these used 45 vCPU-minutes."]}}